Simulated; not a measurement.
{"formula": "LaMgMnGe2", "space_group": "I-4m2", "property": "magnetic ground state among collinear orders", "method": {"name": "r²SCAN", "program": "dft", "known_error": "On metals of V to Ni other than oxides and halides in our tests, it told rightly whether a magnet has a net moment or is an antiferromagnet in 82 of 96, made strong magnets' net moments 14% too large on average, and gave moments to 13 of 22 that have no magnetic order. Its competing phases and elements may have used any of our builds. Put on one zero, their energies agreed within 0.13 meV per atom in nine of ten, but about one magnetic run in fifty ended in another state."}, "notes": ["The moments are spins alone, and a site's is that within a sphere whose radius is about 0.4 of its atom's shortest bond.", "Moments that are too large can reverse the polarisation's sign, as they do in iron.", "In our tests r²SCAN made most magnetic metals' net moments too large, a few by over half. A weak moment can be several times too large, and even a large one may not be real."], "caution": "Some of these results are doubtful; see the notes after them.", "structure": {"cell": {"a": 4.298, "c": 11.326}, "sites": [["La", "2a", 0, 0, 0], ["Mg", "2c", 0, 0.5, 0.25], ["Mn", "2d", 0, 0.5, 0.75], ["Ge", "4e", 0, 0, 0.3857]], "relaxed_in": "r²SCAN", "starting_structure": "a calculated one from the Open Quantum Materials Database"}, "values": {"magnetic_order": "ferromagnetic", "kind_of_order_is_decided_in_this_method": true, "net_moment_μB_per_formula_unit": 3.61, "magnetisation_T": 0.4, "site_moments_μB": {"La": -0.07, "Mg": -0.03, "Mn": 3.86, "Ge": -0.06}, "spin_polarisation_at_fermi_level_percent": -18, "list_of_orders": [{"order": "parallel spins", "energy_meV_per_magnetic_atom": 0}, {"order": "spins opposed in none of the Mn–Mn pairs at 4.30 Å and half at 6.42 Å", "energy_meV_per_magnetic_atom": 14.4}, {"order": "spins opposed in none of the Mn–Mn pairs at 4.30 Å and all at 6.42 Å", "energy_meV_per_magnetic_atom": 89}, {"order": "spins opposed in half of the Mn–Mn pairs at 4.30 Å and half at 6.42 Å", "energy_meV_per_magnetic_atom": 102}, {"order": "spins opposed in all of the Mn–Mn pairs at 4.30 Å and half at 6.42 Å", "energy_meV_per_magnetic_atom": 134}]}, "ground_state": {"method": "r²SCAN", "program": "dft", "energy_above_hull_meV_per_atom": 18}, "notes_on_the_results": {"notes": ["By their coarse meshes of k-points, the list's energies can be several meV off.", "The polarisation is averaged over about 0.1 eV, and is negative since it favours the minority spin.", "This is the lowest state found from five collinear starts. The list's distances and energies, per Mn, are from rougher runs with fewer k-points, on the structure relaxed from parallel spins. With the two compared states relaxed and with the full k-points, the best other state lies 14.6 meV per Mn higher. The best other state turns over less often than the simplest orders do, as with two layers up and two down, or unevenly, as with one spin in four. Against parallel spins, the lowest of the simplest lies at +81 meV per Mn with the full k-points."]}}